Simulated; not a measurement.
{"formula": "TlSbS2", "space_group": "P-1", "property": "an insulator's gap by GW with its levels iterated, and r²SCAN's screening held", "method": {"name": "evGW₀, starting from the crystal as relaxed in r²SCAN+rVV10", "program": "VASP 6.6.1; our DFT code", "as_run": ["evGW₀, by VASP on top of our DFT code's G₀W₀, on the structure that r²SCAN+rVV10 relaxed in our DFT code, without spin–orbit coupling or phonons. The levels in G are iterated, while the orbitals and the screening stay r²SCAN's."], "by_quantity": ["band gap, least direct gap: evGW₀"], "in_general": "The quasiparticle levels are put back into the Green's function until they reproduce themselves, while the orbitals and the screening stay r²SCAN's. That suits s and p semiconductors, and fails where r²SCAN's bands are poor. Spin–orbit coupling and phonons are left out. On nine simple solids it missed measured gaps, with phonons' effect removed, by 0.1 eV on average and 0.4 at worst. Our DFT code calculates the first step and VASP the further cycles. Our own scripts extrapolate the first step in plane waves and k-points, add the cycles' change, and interpolate onto denser bands."}, "notes": ["evGW₀, by VASP on top of our DFT code's G₀W₀, on the structure that r²SCAN+rVV10 relaxed in our DFT code, without spin–orbit coupling or phonons. The levels in G are iterated, while the orbitals and the screening stay r²SCAN's.", "Spin–orbit coupling on Sb and Tl can narrow the gap by tenths of an eV or more where their p or d states form a band edge, above all a degenerate one."], "values": {"band_gap_by_evGW₀_in_eV": 2.25, "least_direct_gap_by_evGW₀_in_eV": 2.27}, "structure": {"cell": {"a": 6.15, "b": 6.319, "c": 11.766, "alpha": 101.36, "beta": 97.53, "gamma": 103.95}, "sites": [["Tl", "2i", 0.0602, 0.3082, 0.1609], ["Tl", "2i", 0.3994, 0.7167, 0.5844], ["Sb", "2i", 0.0943, 0.2168, 0.6552], ["Sb", "2i", 0.4692, 0.7853, 0.0939], ["S", "2i", 0.0877, 0.1822, 0.4057], ["S", "2i", 0.1261, 0.2131, 0.8805], ["S", "2i", 0.4866, 0.8128, 0.8612], ["S", "2i", 0.5, 0.7797, 0.3255]], "relaxed_in": "r²SCAN+rVV10", "starting_structure": "a measured one from the Crystallography Open Database"}, "notes_on_the_results": {"notes": ["Band gap by evGW₀: 2.25 eV, indirect, from a point near k = (−0.43, 0.15, 0.15) to a point near k = (−0.47, 0.06, 0.21). At their nearest, the two edges' k-points lie 0.11 Å⁻¹ apart. The least direct gap is 2.27 eV, at a point near k = (−0.44, 0.13, 0.18). Here k is in the reciprocal axes of the conventional cell.", "Between the two edge states r²SCAN gives a gap of 1.53 eV, one step of GW from it gives 2.16 and evGW₀ gives 2.25.", "One step keeps only the share Z of the correction, 0.76 at the top and 0.79 at the bottom, and iterating the levels restores part of the rest.", "Convergence: the first step is our DFT code's, extrapolated in its k-mesh and basis, with a remainder that is fitted to higher cutoffs in small cells. What the cycles add to it is VASP's, on 4 k-points with the screening cut off at 100 eV. The numerical error is about ±0.09 eV, its largest part from the first step's extrapolations."], "on_the_method": {"caveats": ["The numerical error is about ±0.09 eV, its largest part from the first step's extrapolations."], "uncertainty_of_the_calculation": {"band gap": "0.09 eV"}}}, "run_times": {"this_calculation": ["Our DFT code, G₀W₀@r²SCAN quasiparticle energies with their ground state, 3 runs (16 atoms): from 1.7 min (2 k-points, 1,050 bands, 100 eV screening cutoff) to 5.1 min (2 k-points, 1,152 bands, 105 eV screening cutoff) on 4 vCPUs (Intel Xeon), summing to 11 min.", "Our DFT code, G₀W₀@r²SCAN quasiparticle energies with their ground state, 2 runs (16 atoms): 5.2 min (18 k-points, 1,050 bands, 100 eV screening cutoff) and 10 min (2 k-points, 4,176 bands, 260 eV screening cutoff) on 60 vCPUs (AMD EPYC).", "Our DFT code, G₀W₀@r²SCAN quasiparticle energies with their ground state (16 atoms, 2 k-points, 2,165 bands, 165 eV screening cutoff): 3.0 min on 16 vCPUs (AMD EPYC).", "Our DFT code, r²SCAN+rVV10 single point with band energies (16 atoms, 24 k-points, bands at 9 k-points): 10 s on 16 vCPUs (AMD EPYC).", "Our DFT code, r²SCAN+rVV10 single point with band energies (16 atoms, 24 k-points, bands at 1 k-point): 19 s on 4 vCPUs (Intel Xeon)."]}}